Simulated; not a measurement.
{"formula": "Fr2Am3O6", "space_group": "C2/m", "property": "band gap", "method": {"name": "HSE06, without phonons or spin–orbit coupling", "program": "our DFT code", "known_error": "We have no test on such magnets, and in our tests on four magnetic dioxides of actinides HSE06 missed the measured gap by 0.3 eV on average."}, "notes": ["The least direct gap is taken within one spin.", "With americium this gap may depend on the code: in our one test, of its diiodide, VASP's was 0.4 eV narrower than our DFT code's.", "HSE06 with spin–orbit coupling isn't set up here for magnets.", "Spin–orbit coupling, which is left out, splits a partly filled f shell, and may change this gap markedly.", "Coordinates of k are in the reciprocal axes of the conventional cell.", "The remaining notes are on the crystal's structure and ground state.", "Nearly all the compounds of Am and Fr from which the hull is built are copies of like elements' compounds, so a missing competing phase is likelier than usual.", "A partly filled 5f shell has several states in r²SCAN, and a calculation can end in one that is up to 0.1 eV per atom above the lowest, with another gap and another ranking of the magnetic orders. In our tests, r²SCAN's volumes for metals with moments on americium ran from 4 to 15% too large. In our tests against measurement, r²SCAN bound trivalent americium too weakly, by about 0.8 eV for each Am atom, and tetravalent by 0.4. So it can make americium divalent where it really isn't.", "The ground state's moments on americium are the spins alone, without the orbital moments that spin–orbit coupling brings. In trivalent americium, the usual kind, the orbital moment cancels the spin, so americium may really have no moment.", "DFT can miss strong correlation in the 5f bands of americium, so the real states at the Fermi level may be quite different.", "Without a U, r²SCAN can turn an insulating oxide or halide with moments into a metal.", "r²SCAN can give a metal moments that are too large, or that the real one lacks, and can choose the wrong order."], "caution": "The crystal's structure or ground state is in some doubt; see the notes after the results.", "values": {"band_gap_eV": 0.11, "gap_type": "indirect", "valence_top_at": "Γ", "conduction_bottom_at": "zone-boundary point k = (0, 1, 0)", "least_direct_gap_eV": 0.43, "least_direct_gap_at": "zone-boundary point k = (0, 1, 0)", "band_gap_with_spin_orbit_eV": null}, "structure": {"cell": {"a": 6.246, "b": 10.822, "c": 7.354, "beta": 106.37}, "sites": [["Fr", "4g", 0, 0.1668, 0], ["Am", "2c", 0, 0, 0.5], ["Am", "4h", 0, 0.3344, 0.5], ["O", "4i", 0.2784, 0, 0.3508], ["O", "8j", 0.2138, 0.1691, 0.6495]], "relaxed_in": "r²SCAN", "starting_structure": "a guess, made by putting other elements into another crystal's structure, with its cell estimated from like compounds, by learned potentials and a fit to DFT's volumes"}, "ground_state": {"method": "r²SCAN", "program": "our DFT code", "energy_above_hull_meV_per_atom": 0, "band_gap_eV": 0.0, "band_gap_with_spin_orbit_eV": 0.0, "magnetic_order": "ferromagnetic", "kind_of_order_is_decided_in_this_method": false}, "notes_on_the_results": {"notes": ["Both edges belong to the majority spin.", "The remaining notes are on the crystal's structure and ground state.", "The magnetic order is undecided, since the lowest states are too close to rank with confidence."]}, "run_times": {"this_property": ["Our DFT code, HSE06 single point with band energies, 3 runs (11 atoms, 80 k-points, spin-polarised): from 18 min (bands at 5 k-points) to 30 min (bands at 9 k-points) on 32 vCPUs (Intel Xeon), summing to 75 min.", "Our DFT code, PBEsol+U single point, 2 runs (11 atoms, 12 k-points, spin-polarised): 12 to 14 s each on 4 vCPUs (Intel Xeon).", "Our DFT code, PBEsol+U search for the lowest filling of the orbitals (11 atoms, 12 k-points, spin-polarised, light settings): 13 s on 4 vCPUs (Intel Xeon).", "Together these used 40 vCPU-hours."]}}